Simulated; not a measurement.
{"defect": "a vacancy of O", "passivant": "2 H", "place": "1.0 Å into the amorphous HfO₂ from interface 1, amorphous HfO₂ under amorphous SiO₂", "stack": "amorphous HfO₂ on amorphous SiO₂ (model 2)", "series": ["the passivants of one O vacancy (at O164, a vacancy of O) in a stack of amorphous HfO₂ on amorphous SiO₂ (model 2), by the passivant"], "model": "The clean cell has 225 atoms and is 11.0 × 11.0 Å in the plane. It repeats 12 Å of amorphous HfO₂ and 13 Å of amorphous SiO₂, with no vacuum. The periodic stack has 12 Å of amorphous HfO₂ and 13 Å of amorphous SiO₂, with two abrupt interfaces and no hydrogen. Both glasses were melted and quenched together, with walls to keep their cations from mixing, on the learned potential NEP89, and then annealed on the learned potential PET-MAD, while a restraint kept the layers from polarising along the normal. This one was chosen from 12 that r²SCAN relaxed, by their energies, gaps, built-in fields and odd coordinations. r²SCAN aged it by keeping whichever of 630 local disturbances lowered it, and relaxed its atoms and its period at a fixed area. It is one model of many possible local structures.", "method": "Plane-wave PAW DFT in our DFT code, with waves that fade out about a cutoff of 510 eV and end at 561, the one k-point (¼, ¼, ¼) and 0.01 eV of Gaussian smearing. The meta-GGA r²SCAN and the screened hybrid HSE06 each relaxed all the atoms, at a fixed lattice. The learned potential PET-MAD, which knows no charge, relaxed 36 starts of the bare defect and 58 with the passivant, and proposed their forms. Rough neutral single points, and then the relaxed states' orbitals, suggested which charges could be stable with the Fermi level between about -0.9 and 6.6 eV on HSE06's scale below. No charge past ±4 was tried, nor past ±2 in a cell that differs from the clean one only by an O atom or an added H. r²SCAN relaxed the likeliest forms, and any that were built by rule, with the charge +2, +1, 0 or −1 when bare and +4, +3, +2, +1, 0 or −1 with the passivant. In each charge that the bare defect or the passivated one held, it also relaxed any new form among the lowest two that another learned potential found from those forms and 32 or more distortions. For the bare and the passivated defect that search had two rounds, whose starts and forms are counted together, repeats included. The second had more and other distortions, and handed up to twice as many forms to r²SCAN. HSE06 relaxed the lowest of them, and further starts. Each charge's lowest state was then solved again with a free spin and a search for lower electronic states. A charge counts only if it stays at the defect, and its periodic images are removed by this study's own solution of Komsa and Pasquarello's model for layered dielectrics. The single points are only of the charges that HSE06 holds. So small a cell can't show a shallow level. A layer's band edges are calculated apart, in the same functional on a k-mesh, and lined up by the potential at its inner atoms. They are the bulk material's, and lack a thin layer's confinement, though a monolayer's are those of the lone sheet. A crystal's have r²SCAN's shift from spin–orbit coupling, which nothing else has, and a glass's lie in the tails of its bands. No energy has vibrations or temperature.", "known_errors": "Against 10 measured activation energies of H₂'s reaction with dangling bonds and of the H's loss, with zero-point terms, HSE06 was 0.35 eV off on average (16% of their size). That missed our marks, but beat predicting no change between like cases. The others' mean misses were: HISS 0.36 eV (17%), r²SCAN 0.39 eV (18%). At the Si and Ge of a channel, its barriers counted from H₂ in the gas were on average 0.33 eV too low (21%), and its energies to free an H atom 0.48 eV too high (18%). Some of the measured barriers count from H₂ dissolved in the oxide, which could move that first error by 0.1 eV (6%) either way. Those are all in Si, SiGe, SiC or SiO₂, and no other material's, passivant's or step's energy was checked. r²SCAN's anharmonic X–H stretches were on average 2.6% from 12 measured ones, some of them on free surfaces. That failed our check, as it did no better between like cases than predicting no change. Against 10 measured levels of dangling bonds at Si and SiC under SiO₂, HSE06 was 0.58 eV off on average (28% of the gap). That failed our check, as it did no better between like cases than predicting no change. On Si its +1/0 levels were on average 0.31 eV too low (28%), and its 0/−1 levels 0.13 eV too high (12%). On SiC those of a C adatom over a second-layer C, which may not be the measured centre, were 2.01 eV too high (62%). Against 46 measured levels of main-group defects in bulk crystals, placed in the middle of such stacks' channels, HSE06 gave a value for 43, and was 0.13 eV off on average (7% of the gap). That missed our marks, but beat predicting no change between like cases. Against 24 measured levels of transition metals placed likewise, HSE06 was 0.18 eV off on average (13% of the gap). That passed our check. Against 9 measured levels in insulators, which are less surely assigned, HSE06 gave a value for 7, and was 0.54 eV off on average (8% of the insulator's calculated gap), mostly too low. That missed our marks, but beat predicting no change between like cases. Against 36 measured valence offsets at insulators, HSE06 was 0.73 eV off on average (36% of their size), mostly too low. That missed our marks, but beat predicting no change between like cases. HSE06's isotropic hyperfine couplings were a median of 22% from 9 measured ones. That missed our marks, but beat predicting no change between like cases. This stack's HSE06 barrier for holes from amorphous HfO₂ into amorphous SiO₂, as a mean over its interfaces, is 0.30 eV (30%) under the median of 2 laboratories' measurements. A 4×4 k-mesh moved r²SCAN's formation energies of seven defects by up to 0.03 eV (about 1%) in a stack on Si that is 12 Å wide, and a Si vacancy's by 0.18 eV (about 5%) in one of 11 Å. The search for forms had one round unless the method says two, and it can miss a lower one, above all in a glass. After one round, a harder search put some charge over 0.1 eV lower in r²SCAN in 18 of 70 random defects, by 0.55 eV on average (19% of those formation energies) and up to 1.3. After two, a third round did so in 8 of 50 others, by 0.47 eV on average (23% of those formation energies) and up to 1.0. A state with fewer than two unpaired electrons had our DFT code's light search for lower electronic states, and its standard one lowered none of 180 such states. In 139 defects, VASP's r²SCAN levels on the same structures differed by 0.02 eV on average (0.8% of the first layer's HSE06 gap). In 73 cases drawn at random, a wider search from another seed found a passivated form over 0.1 eV lower in r²SCAN for 21, by up to 3.44 eV (74% of its binding energy). In 69 cases, VASP's r²SCAN binding energy on the same structures differed by 0.03 eV on average (0.5%).", "notes": ["In HSE06's charge +4 the passivant has left the vacancy's neighbours, and bonds only to O203 and O104. That charge's energies and levels are those of the open vacancy with the passivant beside it.", "In HSE06's charge +3 the passivant has left the vacancy's neighbours, and bonds only to O203 and O224. That charge's energies and levels are those of the open vacancy with the passivant beside it.", "The lone interstitial: In HSE06's charge +1 it brings the new bonds Hf6–O197, Hf15–O180, Hf15–O216, Hf19–O63, Hf19–O106, Hf22–O94, Hf22–O201, Hf26–O215, Hf33–O158 and O167–H226. In HSE06's charge −1 it brings the new bonds Hf13–H226, Hf19–H226, Hf22–O201, Hf23–O85 and Hf35–H226.", "Bare: No vacancy was annealed. An ionic glass can close up around an ionised one, so charge +2 may reach lower forms, which would raise its levels. In two bulk cells of amorphous IGZO, anneals gained 0.5 to 0.9 eV, though much of that may have been the glass's own ageing.", "With the passivant: In r²SCAN charge +4 lies 0.65 eV lower, by its relaxation alone, once the defect has moved to a site nearby, which isn't counted here.", "With the passivant: In charge +4 the atoms ended in different forms in HSE06 and r²SCAN, so part of their difference is one of structure."], "conventions": "Edges, levels and orbitals count from each functional's own valence edge of amorphous HfO₂, where that layer comes nearest to the bare defect, though a lone interstitial inside that layer counts from the edge at its own place. A built-in field makes that edge vary with depth, which moves any energy that changes the charge. A binding energy is what it takes to remove the passivant, and a reaction energy is negative where passivation gives energy off. An energy at an edge or at mid-gap has the Fermi level there in amorphous HfO₂, and each defect in its lowest held charge. Atoms keep their numbers in the clean stack, added ones follow those, and z runs across the layers. Each near atom is at its periodic image nearest the defect, so a bond may cross the cell's edge. An IAO charge is an atom's charge in our DFT code's intrinsic atomic orbitals.", "band_edges_eV": {"HSE06": {"amorphous HfO₂": {"valence": 0.0, "conduction": 5.55}, "amorphous SiO₂": {"valence": -0.91, "conduction": 6.56}}, "HISS": {"amorphous HfO₂": {"valence": 0.0, "conduction": 6.36}, "amorphous SiO₂": {"valence": -1.03, "conduction": 7.51}}, "TASK": {"amorphous HfO₂": {"valence": 0.0, "conduction": 5.32}, "amorphous SiO₂": {"valence": -0.97, "conduction": 7.53}}, "r²SCAN": {"amorphous HfO₂": {"valence": 0.0, "conduction": 4.44}, "amorphous SiO₂": {"valence": -0.83, "conduction": 5.53}}}, "binding_energy_eV": {"against 2 free H atoms": {"with both in charge +2": {"HSE06": 4.92, "HISS": 5.04, "r²SCAN": 5.08}, "with both in charge +1": {"HSE06": 4.0, "HISS": 4.05, "r²SCAN": 4.17}, "with both in charge 0": {"HSE06": 6.11, "HISS": 6.2, "r²SCAN": 6.37}, "at the valence edge": {"HSE06": 10.49, "HISS": 11.6, "r²SCAN": 8.93}, "at mid-gap": {"HSE06": 4.94, "HISS": 5.24, "r²SCAN": 5.08}, "at the conduction edge": {"HSE06": 6.11, "HISS": 6.2, "r²SCAN": 6.37}}, "against 2 separate atoms of interstitial H, as found at one place 5.0 Å into the amorphous HfO₂": {"at the conduction edge, where HSE06 gives that the charge −1": {"HSE06": -0.93, "r²SCAN": -0.22}}}, "reaction_energy_at_mid-gap_eV": {"exchanging atoms with H₂ molecules": {"HISS": -0.72}}, "effect on the gap of amorphous HfO₂": {"bare, it has a deep level in the gap; with the passivant, it has a deep level in the gap, but in charge +4 the passivant has left the vacancy": ["HSE06", "HISS", "TASK", "r²SCAN"]}, "lowest_held_charges_as_the_Fermi_level_rises_through_that_gap": {"bare": {"HSE06": ["+2", "+1", "0"], "HISS": ["+2", "+1", "0"], "TASK": ["+2", "+1", "0"], "r²SCAN": ["+2", "+1", "0"]}, "passivated": {"HSE06": ["+4", "+2", "0"], "HISS": ["+4", "+2", "0"], "TASK": ["+4", "+2", "0"], "r²SCAN": ["+4", "+2", "0"]}}, "charge_transition_levels_eV": {"bare": {"+2/+1": {"HSE06": 3.8, "HISS": 4.37, "TASK": 3.4, "r²SCAN": 2.92}, "+1/0": {"HSE06": 3.87, "HISS": 4.47, "TASK": 3.52, "r²SCAN": 3.11}}, "passivated": {"+4/+3, which are never the lowest together in HSE06": {"HSE06": 4.12, "HISS": 4.67, "TASK": 3.76, "r²SCAN": 3.28}, "+4/+2": {"HSE06": 2.79, "HISS": 3.28, "TASK": 2.4, "r²SCAN": 1.92}, "+3/+2, which are never the lowest together in HSE06": {"HSE06": 1.46, "HISS": 1.89, "TASK": 1.03, "r²SCAN": 0.57}, "+2/+1, which are never the lowest together in HSE06": {"HSE06": 4.71, "HISS": 5.36, "TASK": 4.35, "r²SCAN": 3.83}, "+2/0": {"HSE06": 3.24, "HISS": 3.84, "TASK": 2.59, "r²SCAN": 2.38}, "+1/0, which are never the lowest together in HSE06": {"HSE06": 1.76, "HISS": 2.32, "TASK": 0.83, "r²SCAN": 0.92}}}, "agreement_of_the_functionals": {"spread_of_the_binding_energy_at_mid-gap": "0.30 eV, or 6% of HSE06's binding energy", "all_give_the_reaction_with_the_elements_one_sign": true}, "bare_at_mid-gap_in_HSE06": [{"charge": "+2", "net_spin_moment_mu_B": 0, "atoms": [{"atom": "Hf15", "bonds_angstrom": {"O176": 1.947, "O200": 2.041, "O167": 2.048, "O63": 2.063, "O118": 2.073, "O92": 2.66}, "iao_charge": 1.56, "iao_charge_in_the_clean_stack": 1.59}, {"atom": "Hf8", "bonds_angstrom": {"O176": 1.959, "O110": 2.0, "O203": 2.002, "O207": 2.019, "O224": 2.233}, "iao_charge": 1.63, "iao_charge_in_the_clean_stack": 1.64}, {"atom": "Hf7", "bonds_angstrom": {"O168": 1.937, "O200": 1.991, "O104": 2.178, "O107": 2.197, "O211": 2.201, "O52": 2.4}, "iao_charge": 1.68, "iao_charge_in_the_clean_stack": 1.67}, {"atom": "Hf21", "bonds_angstrom": {"O216": 1.962, "O43": 2.008, "O199": 2.012, "O180": 2.065, "O162": 2.09, "O185": 2.699}, "iao_charge": 1.6, "iao_charge_in_the_clean_stack": 1.62}, {"atom": "O176", "bonds_angstrom": {"Hf15": 1.947, "Hf8": 1.959}, "bond_angles_degrees": [151.6], "iao_charge": -0.73, "iao_charge_in_the_clean_stack": -0.81}, {"atom": "Hf24", "bonds_angstrom": {"O85": 1.996, "O207": 2.026, "O218": 2.085, "O162": 2.085, "O53": 2.099, "O158": 2.138}, "iao_charge": 1.53, "iao_charge_in_the_clean_stack": 1.55}], "distances_across_the_defect_angstrom": {"Hf15–Hf7": 3.71, "Hf15–Hf8": 3.79, "Hf8–Hf7": 4.27}, "new_bonds_angstrom": {"Hf15–O92": 2.66}, "broken_bonds_angstrom": {"Hf21–O176": 3.22, "Hf24–O176": 3.49}, "largest_move_of_a_host_atom_angstrom": {"within 5 Å": 1.15, "beyond": 0.26}, "localised_orbitals": [{"eV": 5.08, "spin": "both", "filling": 0.0, "share_on_the_near_atoms": 0.5, "largest_shares": {"Hf7": 0.26, "Hf31": 0.1, "O200": 0.06, "O168": 0.05}}, {"eV": 5.25, "spin": "both", "filling": 0.0, "share_on_the_near_atoms": 0.52, "largest_shares": {"Hf7": 0.3, "Hf31": 0.09, "Hf15": 0.06}}], "included_correction_for_periodic_images_eV": 0.15}], "passivated_in_HSE06": [{"charge": "+4", "net_spin_moment_mu_B": 0, "atoms": [{"atom": "H226", "bonds_angstrom": {"O203": 0.964}, "iao_charge": 0.44}, {"atom": "H227", "bonds_angstrom": {"O104": 0.998}, "iao_charge": 0.36}, {"atom": "Hf15", "bonds_angstrom": {"O176": 1.926, "O200": 2.02, "O63": 2.038, "O167": 2.087, "O118": 2.134}, "iao_charge": 1.57, "iao_charge_in_the_clean_stack": 1.59}, {"atom": "Hf8", "bonds_angstrom": {"O110": 1.989, "O176": 2.021, "O207": 2.043, "O224": 2.116, "O42": 2.129, "O203": 2.435}, "iao_charge": 1.63, "iao_charge_in_the_clean_stack": 1.64}, {"atom": "Hf7", "bonds_angstrom": {"O168": 1.923, "O200": 1.964, "O211": 2.113, "O107": 2.21, "O52": 2.28, "O104": 2.454}, "iao_charge": 1.67, "iao_charge_in_the_clean_stack": 1.67}, {"atom": "Hf9", "bonds_angstrom": {"O99": 1.954, "O219": 1.96, "O56": 2.04, "O74": 2.055, "O220": 2.313}, "iao_charge": 1.67, "iao_charge_in_the_clean_stack": 1.62}, {"atom": "O103", "bonds_angstrom": {"Hf16": 2.043, "Hf37": 2.1, "Hf6": 2.124}, "bond_angles_degrees": [100.9, 109.6, 145.7], "iao_charge_in_the_clean_stack": -0.84}, {"atom": "Hf18", "bonds_angstrom": {"O101": 1.91, "O92": 2.07, "O63": 2.075, "O156": 2.079, "O188": 2.194, "O177": 2.382}, "iao_charge": 1.51, "iao_charge_in_the_clean_stack": 1.5}], "distances_across_the_defect_angstrom": {"Hf15–Hf7": 3.63, "Hf15–Hf8": 3.8, "Hf8–Hf7": 4.29}, "new_bonds_angstrom": {"Hf8–O42": 2.13, "Hf9–O220": 2.31, "Hf18–O177": 2.38, "Hf21–O185": 2.41, "Hf22–O201": 2.33, "O104–H227": 1.0, "O203–H226": 0.96}, "broken_bonds_angstrom": {"Hf9–O103": 3.34, "Hf18–O200": 3.02, "Hf21–O176": 3.57, "Hf22–O117": 3.0, "Hf23–O177": 3.22, "Hf24–O176": 3.53, "Hf25–O42": 3.27, "Hf39–O208": 2.97}, "largest_move_of_a_host_atom_angstrom": {"within 5 Å": 1.28, "beyond": 0.78}, "localised_orbitals": [{"eV": 4.8, "spin": "both", "filling": 0.0, "share_on_the_near_atoms": 0.69, "largest_shares": {"Hf7": 0.4, "O200": 0.06}}, {"eV": 4.98, "spin": "both", "filling": 0.0, "share_on_the_near_atoms": 0.35, "largest_shares": {"Hf7": 0.2, "O168": 0.04, "Hf24": 0.03}}], "included_correction_for_periodic_images_eV": 0.57, "near_atoms_angstrom": {"Hf7": [-1.13, 0.63, -0.17], "O52": [-0.2, 0.12, 1.84], "O200": [-0.67, -0.14, -1.92], "O211": [-1.51, -1.41, 0.21], "O107": [-0.24, 2.31, 0.96], "O176": [2.16, -0.72, -1.16], "Si150": [0.71, 1.52, 2.05], "O110": [2.13, 1.19, 1.42], "H227": [0.45, 2.35, -1.52], "Hf15": [0.89, -1.28, -2.5], "Si144": [-0.01, -1.32, 2.65], "O104": [2.65, -1.42], "O168": [-2.88, 0.74, -0.96], "Hf8": [3.16, 0.78, -0.24], "O224": [2.11, 2.08, -1.54], "Si146": [-2.43, -1.91, 1.43], "O91": [-1.53, -1.91, 2.77], "O118": [0.04, -3.19, -2.09], "O63": [1.34, 0.38, -3.61], "O212": [-3.87, -1.23, 1.51], "H226": [3.86, -1.17, 1.91], "O156": [-2.01, 1.64, -3.76], "O203": [4.39, -0.69, 1.27], "O92": [-1.21, -0.94, -4.41], "Hf18": [-0.32, 0.9, -4.73], "O207": [4.81, 0.24, -1.32], "O167": [1.47, -2.58, -4.03], "O42": [4.31, 2.56, -0.38], "O213": [-4.82, 1.11, 1.02], "O188": [0.51, 2.86, -4.19], "O60": [-2.96, 1.09, 4.03], "O177": [1.3, -0.22, -6.06], "O101": [-0.65, 1.52, -6.51], "Hf37": [-4.94, 4.04, -6.82], "Hf6": [-4.21, -4.27, -8.5], "O219": [-1.43, 4.05, -9.61], "O103": [-4.89, 4.74, -8.79], "O74": [-3.11, -4.46, -10.13], "Hf16": [5.04, 3.48, -10.0], "Hf9": [-2.46, 4.84, -11.08], "O56": [-4.04, 3.58, -11.33], "O220": [-2.63, -4.45, 12.18], "O99": [-1.03, 4.75, 12.4]}}, {"charge": "+3", "net_spin_moment_mu_B": 1, "atoms": [{"atom": "H226", "bonds_angstrom": {"O203": 0.961}, "iao_charge": 0.44}, {"atom": "H227", "bonds_angstrom": {"O224": 0.975}, "iao_charge": 0.36}, {"atom": "Hf15", "bonds_angstrom": {"O176": 1.929, "O200": 2.008, "O63": 2.038, "O167": 2.156, "O118": 2.157}, "iao_charge": 1.56, "iao_charge_in_the_clean_stack": 1.59}, {"atom": "Hf8", "bonds_angstrom": {"O110": 1.988, "O207": 2.047, "O176": 2.053, "O42": 2.118, "O224": 2.317, "O203": 2.375, "O213": 2.416}, "iao_charge": 1.65, "iao_charge_in_the_clean_stack": 1.64}, {"atom": "Hf7", "bonds_angstrom": {"O168": 2.117, "O200": 2.181, "O107": 2.189, "O104": 2.218, "O211": 2.226, "O52": 2.292}, "iao_charge": 1.3, "iao_charge_in_the_clean_stack": 1.67}, {"atom": "Hf9", "bonds_angstrom": {"O219": 1.941, "O99": 1.95, "O56": 2.03, "O74": 2.053, "O220": 2.376}, "iao_charge": 1.65, "iao_charge_in_the_clean_stack": 1.62}, {"atom": "O103", "bonds_angstrom": {"Hf16": 2.038, "Hf37": 2.102, "Hf6": 2.115}, "bond_angles_degrees": [99.1, 110.5, 143.8], "iao_charge": -0.78, "iao_charge_in_the_clean_stack": -0.84}, {"atom": "Hf21", "bonds_angstrom": {"O216": 1.984, "O199": 2.005, "O162": 2.02, "O180": 2.07, "O43": 2.098, "O185": 2.647}, "iao_charge": 1.6, "iao_charge_in_the_clean_stack": 1.62}], "distances_across_the_defect_angstrom": {"Hf15–Hf7": 3.54, "Hf15–Hf8": 3.9, "Hf8–Hf7": 4.42}, "new_bonds_angstrom": {"Hf8–O42": 2.12, "Hf8–O213": 2.42, "Hf9–O220": 2.38, "Hf18–O177": 2.39, "Hf21–O185": 2.65, "Hf34–O180": 2.46, "O203–H226": 0.96, "O224–H227": 0.98}, "broken_bonds_angstrom": {"Hf9–O103": 3.21, "Hf21–O176": 3.62, "Hf23–O177": 3.11, "Hf24–O176": 3.56, "Hf25–O42": 3.1}, "largest_move_of_a_host_atom_angstrom": {"within 5 Å": 1.38, "beyond": 0.78}, "hirshfeld_spins": {"Hf7": 0.65}, "hyperfine_couplings_MHz": [{"atom": "Hf7", "isotope": "Hf-177", "isotropic": 626.7, "principal_values": [613.6, 625.1, 641.5]}, {"atom": "O200", "isotope": "O-17", "isotropic": -28.6, "principal_values": [-39.8, -23.3, -22.8]}, {"atom": "O168", "isotope": "O-17", "isotropic": -16.9, "principal_values": [-27.4, -11.7, -11.6]}, {"atom": "O176", "isotope": "O-17", "isotropic": -16.6, "principal_values": [-23.0, -13.5, -13.4]}], "localised_orbitals": [{"eV": 3.26, "spin": "up", "filling": 1.0, "share_on_the_near_atoms": 0.83, "largest_shares": {"Hf7": 0.55}}], "included_correction_for_periodic_images_eV": 0.38}, {"charge": "+2", "net_spin_moment_mu_B": 0, "atoms": [{"atom": "H226", "bonds_angstrom": {"O169": 0.978}, "iao_charge": 0.39}, {"atom": "H227", "bonds_angstrom": {"Hf15": 2.119, "Hf8": 2.138, "Hf7": 2.188}, "bond_angles_degrees": [104.3, 106.5, 139.1], "iao_charge": -0.33}, {"atom": "Hf15", "bonds_angstrom": {"O63": 2.028, "O176": 2.036, "O167": 2.069, "O200": 2.116, "H227": 2.119, "O118": 2.13}, "iao_charge": 1.54, "iao_charge_in_the_clean_stack": 1.59}, {"atom": "Hf8", "bonds_angstrom": {"O203": 1.995, "O110": 2.014, "O207": 2.02, "O176": 2.133, "H227": 2.138, "O224": 2.2}, "iao_charge": 1.59, "iao_charge_in_the_clean_stack": 1.64}, {"atom": "Hf7", "bonds_angstrom": {"O168": 1.995, "O200": 2.023, "O104": 2.183, "H227": 2.188, "O107": 2.218, "O211": 2.226, "O52": 2.475}, "iao_charge": 1.64, "iao_charge_in_the_clean_stack": 1.67}, {"atom": "Hf5", "bonds_angstrom": {"O221": 2.014, "O104": 2.036, "O215": 2.066, "O188": 2.068, "O117": 2.154, "O86": 2.437}, "iao_charge": 1.56, "iao_charge_in_the_clean_stack": 1.54}, {"atom": "O156", "bonds_angstrom": {"Hf31": 2.055, "Hf18": 2.128, "Hf20": 2.203}, "bond_angles_degrees": [95.7, 103.9, 154.8], "iao_charge": -0.78, "iao_charge_in_the_clean_stack": -0.79}, {"atom": "Hf23", "bonds_angstrom": {"O75": 2.023, "O95": 2.049, "O114": 2.058, "O184": 2.09, "O190": 2.193, "O53": 2.229}, "iao_charge": 1.56, "iao_charge_in_the_clean_stack": 1.57}], "distances_across_the_defect_angstrom": {"Hf15–Hf8": 3.36, "Hf15–Hf7": 3.45, "Hf8–Hf7": 4.05}, "new_bonds_angstrom": {"Hf7–H227": 2.19, "Hf8–H227": 2.14, "Hf15–H227": 2.12, "Hf18–O177": 2.31, "O169–H226": 0.98}, "broken_bonds_angstrom": {"Hf5–O156": 2.85, "Hf23–O177": 3.14}, "largest_move_of_a_host_atom_angstrom": {"within 5 Å": 0.67, "beyond": 0.25}, "localised_orbitals": [{"eV": 5.11, "spin": "both", "filling": 0.0, "share_on_the_near_atoms": 0.52, "largest_shares": {"Hf15": 0.1, "Hf31": 0.09, "H227": 0.06}}, {"eV": 5.36, "spin": "both", "filling": 0.0, "share_on_the_near_atoms": 0.4, "largest_shares": {"Hf15": 0.1, "Hf7": 0.07, "Hf18": 0.07, "H227": 0.05}}, {"eV": 5.45, "spin": "both", "filling": 0.0, "share_on_the_near_atoms": 0.58, "largest_shares": {"Hf7": 0.16, "Hf15": 0.14, "Hf31": 0.06, "Hf5": 0.03}}]}, {"charge": "+1", "net_spin_moment_mu_B": 1, "atoms": [{"atom": "H226", "bonds_angstrom": {"O169": 0.976}, "iao_charge": 0.39}, {"atom": "H227", "bonds_angstrom": {"Hf15": 2.118, "Hf8": 2.129, "Hf7": 2.215}, "bond_angles_degrees": [104.2, 106.2, 138.9], "iao_charge": -0.34}, {"atom": "Hf15", "bonds_angstrom": {"O63": 2.028, "O176": 2.037, "O167": 2.058, "H227": 2.118, "O200": 2.12, "O118": 2.144}, "iao_charge": 1.53, "iao_charge_in_the_clean_stack": 1.59}, {"atom": "Hf8", "bonds_angstrom": {"O203": 1.999, "O110": 2.025, "O207": 2.031, "O176": 2.123, "H227": 2.129, "O224": 2.175}, "iao_charge": 1.58, "iao_charge_in_the_clean_stack": 1.64}, {"atom": "Hf7", "bonds_angstrom": {"O168": 1.968, "O200": 2.032, "O104": 2.182, "O211": 2.189, "O107": 2.213, "H227": 2.215, "O52": 2.507}, "iao_charge": 1.62, "iao_charge_in_the_clean_stack": 1.67}, {"atom": "Hf31", "bonds_angstrom": {"O218": 2.124, "O200": 2.153, "O168": 2.206, "O156": 2.247, "O169": 2.255, "O158": 2.28, "O92": 2.28}, "iao_charge": 1.36, "iao_charge_in_the_clean_stack": 1.56}, {"atom": "Hf23", "bonds_angstrom": {"O75": 2.023, "O95": 2.041, "O114": 2.07, "O184": 2.114, "O190": 2.185, "O53": 2.215}, "iao_charge": 1.57, "iao_charge_in_the_clean_stack": 1.57}, {"atom": "O177", "bonds_angstrom": {"Hf19": 1.957, "Hf3": 2.057, "Hf18": 2.458}, "bond_angles_degrees": [97.4, 123.8, 131.5]}], "distances_across_the_defect_angstrom": {"Hf15–Hf8": 3.35, "Hf15–Hf7": 3.46, "Hf8–Hf7": 4.07}, "new_bonds_angstrom": {"Hf7–H227": 2.22, "Hf8–H227": 2.13, "Hf15–H227": 2.12, "Hf18–O177": 2.46, "O169–H226": 0.98}, "broken_bonds_angstrom": {"Hf23–O177": 3.09}, "largest_move_of_a_host_atom_angstrom": {"within 5 Å": 0.62, "beyond": 0.24}, "hirshfeld_spins": {"Hf31": 0.42, "Hf18": 0.22}, "hyperfine_couplings_MHz": [{"atom": "Hf31", "isotope": "Hf-177", "isotropic": 47.2, "principal_values": [32.9, 51.7, 56.9]}, {"atom": "O156", "isotope": "O-17", "isotropic": -18.3, "principal_values": [-28.3, -13.6, -13.1]}, {"atom": "Hf18", "isotope": "Hf-177", "isotropic": -11.6, "principal_values": [-20.6, -10.0, -4.3]}, {"atom": "O92", "isotope": "O-17", "isotropic": -6.7, "principal_values": [-16.6, -2.1, -1.2]}], "localised_orbitals": [{"eV": 3.82, "spin": "up", "filling": 1.0, "share_on_the_near_atoms": 0.56, "largest_shares": {"Hf31": 0.35, "Hf18": 0.17, "O92": 0.08, "O156": 0.07}}, {"eV": 5.43, "spin": "up", "filling": 0.0, "share_on_the_near_atoms": 0.55, "largest_shares": {"Hf15": 0.18, "H227": 0.09, "Hf7": 0.08, "Hf8": 0.04}}, {"eV": 5.49, "spin": "down", "filling": 0.0, "share_on_the_near_atoms": 0.52, "largest_shares": {"Hf15": 0.18, "H227": 0.08, "Hf18": 0.05, "Hf8": 0.04}}, {"eV": 5.63, "spin": "up", "filling": 0.0, "share_on_the_near_atoms": 0.5, "largest_shares": {"Hf15": 0.14, "Hf7": 0.09, "Hf31": 0.06, "Hf14": 0.05}}], "included_correction_for_periodic_images_eV": 0.04}, {"charge": "0", "net_spin_moment_mu_B": 0, "atoms": [{"atom": "H226", "bonds_angstrom": {"Hf8": 2.112, "Hf15": 2.14, "Hf7": 2.226}, "bond_angles_degrees": [105.4, 106.6, 141.7], "iao_charge": -0.33}, {"atom": "H227", "bonds_angstrom": {"Si146": 1.666, "Hf7": 1.986}, "bond_angles_degrees": [109.2], "iao_charge": -0.24}, {"atom": "Hf15", "bonds_angstrom": {"O176": 2.045, "O63": 2.063, "O167": 2.076, "O118": 2.086, "O200": 2.09, "H226": 2.14}, "iao_charge": 1.55, "iao_charge_in_the_clean_stack": 1.59}, {"atom": "Hf8", "bonds_angstrom": {"O203": 2.006, "O207": 2.012, "O110": 2.017, "H226": 2.112, "O176": 2.131, "O224": 2.195}, "iao_charge": 1.57, "iao_charge_in_the_clean_stack": 1.64}, {"atom": "Hf7", "bonds_angstrom": {"H227": 1.986, "O168": 2.009, "O200": 2.1, "O107": 2.192, "H226": 2.226, "O211": 2.234, "O104": 2.33, "O52": 2.517}, "iao_charge": 1.53, "iao_charge_in_the_clean_stack": 1.67}], "distances_across_the_defect_angstrom": {"Hf15–Hf8": 3.38, "Hf15–Hf7": 3.5, "Hf8–Hf7": 4.1}, "new_bonds_angstrom": {"Hf7–H226": 2.23, "Hf7–H227": 1.99, "Hf8–H226": 2.11, "Hf15–H226": 2.14, "Si146–H227": 1.67}, "largest_move_of_a_host_atom_angstrom": {"within 5 Å": 0.3, "beyond": 0.13}, "localised_orbitals": [{"eV": 0.14, "spin": "both", "filling": 1.0, "largest_shares": {"H227": 0.3, "O168": 0.08, "O211": 0.07}}], "included_correction_for_periodic_images_eV": 0.0}], "hydrogen's_vibrations_in_r²SCAN": {"charge": "+4", "stretches_with_only_that_bond's_atoms_moving_per_cm": [{"bond": "O104–H227", "length_angstrom": 1.004, "with_H": {"harmonic": 2960, "anharmonic_fundamental": 2490}, "with_D": {"harmonic": 2155, "anharmonic_fundamental": 1918}}], "harmonic_modes_of_its_H_with_all_other_atoms_held_per_cm": [416, 983, 1000, 1159, 2866, 3648], "their_zero_point_energy_eV": {"H": 0.624, "D": 0.442}}, "higher_forms_with_the_passivant": {"charge +4": {"r²SCAN": [{"eV_higher": 0.03, "net_spin_moment_mu_B": 0, "new_bonds_angstrom": {"Hf8–O42": 2.13, "Hf9–O220": 2.32, "Hf18–O177": 2.36, "Hf21–O185": 2.43, "Hf22–O201": 2.34, "O104–H227": 1.0, "O203–H226": 0.97}, "broken_bonds_angstrom": {"Hf9–O103": 3.3, "Hf18–O200": 3.01, "Hf21–O176": 3.55, "Hf22–O117": 2.98, "Hf23–O177": 3.24, "Hf24–O176": 3.54, "Hf25–O42": 3.26, "Hf39–O208": 3.01}}, {"eV_higher": 0.29, "net_spin_moment_mu_B": 0, "new_bonds_angstrom": {"Hf6–O80": 2.61, "Hf7–O195": 2.29, "Hf8–O213": 2.29, "Hf15–O92": 2.07, "Hf18–O177": 2.23, "Hf21–O185": 2.36, "Hf25–O199": 2.42, "Hf26–O215": 2.55, "Hf31–O208": 2.5, "Hf38–O106": 2.65, "O176–H227": 1.02, "O211–H226": 0.99}, "broken_bonds_angstrom": {"Hf1–O64": 3.39, "Hf4–O184": 3.21, "Hf7–O211": 3.13, "Hf9–O103": 3.18, "Hf18–O200": 3.68, "Hf21–O176": 2.94, "Hf23–O177": 3.56, "Hf24–O176": 3.37, "Hf25–O195": 3.46, "Hf31–O200": 3.41, "Hf33–O92": 3.55, "Hf39–O208": 3.41}}, {"eV_higher": 0.36, "net_spin_moment_mu_B": 0, "new_bonds_angstrom": {"Hf9–O220": 2.34, "Hf15–O92": 2.32, "Hf21–O185": 2.26, "Hf22–O201": 2.34, "O203–H227": 0.97, "O216–H226": 1.03}, "broken_bonds_angstrom": {"Hf9–O103": 3.25, "Hf13–O59": 3.15, "Hf21–O176": 3.49, "Hf22–O117": 3.07, "Hf24–O176": 3.69, "Hf39–O208": 3.07}}, {"eV_higher": 0.54, "net_spin_moment_mu_B": 0, "new_bonds_angstrom": {"Hf7–O195": 2.56, "Hf8–O213": 2.22, "Hf15–O92": 2.78, "Hf18–O177": 2.23, "Hf21–O203": 2.48, "Hf25–O199": 2.33, "O169–H226": 1.01, "O224–H227": 0.97}, "broken_bonds_angstrom": {"Hf4–O184": 2.93, "Hf18–O200": 3.1, "Hf23–O177": 3.23, "Hf24–O176": 3.16, "Hf25–O195": 3.51, "Hf39–O208": 2.9}}, {"eV_higher": 1.08, "net_spin_moment_mu_B": 0, "new_bonds_angstrom": {"Hf15–O92": 2.36, "Hf21–O185": 2.3, "Hf22–O201": 2.39, "O110–H226": 0.98, "O216–H227": 1.02}, "broken_bonds_angstrom": {"Hf21–O176": 3.4, "Hf22–O117": 2.98, "Hf24–O176": 3.72, "Hf39–O208": 3.03}}]}, "charge +3": {"r²SCAN": [{"eV_higher": 0.27, "net_spin_moment_mu_B": 1, "new_bonds_angstrom": {"O203–H226": 0.97, "O224–H227": 0.99}}, {"eV_higher": 0.47, "net_spin_moment_mu_B": 1, "new_bonds_angstrom": {"O169–H226": 0.97, "O224–H227": 0.98}}, {"eV_higher": 0.68, "net_spin_moment_mu_B": 1, "new_bonds_angstrom": {"O211–H226": 1.03, "O224–H227": 0.98}}, {"eV_higher": 0.8, "net_spin_moment_mu_B": 1, "new_bonds_angstrom": {"Hf7–H227": 2.21, "Hf8–H227": 2.14, "Hf15–H227": 2.14, "Hf25–O199": 2.53, "O169–H226": 0.99}, "broken_bonds_angstrom": {"Hf9–O103": 2.88}}, {"eV_higher": 0.92, "net_spin_moment_mu_B": 1, "new_bonds_angstrom": {"O211–H227": 0.99, "O224–H226": 0.98}}, {"eV_higher": 1.65, "net_spin_moment_mu_B": 1, "new_bonds_angstrom": {"Hf7–H227": 2.18, "Hf8–H227": 2.15, "Hf15–O92": 2.83, "O211–H226": 1.01}, "broken_bonds_angstrom": {"Hf24–O176": 2.97}}]}, "charge +2": {"HSE06": [{"eV_higher": 0.23, "net_spin_moment_mu_B": 0, "new_bonds_angstrom": {"Hf7–H227": 2.26, "Hf8–H227": 2.1, "Hf15–O216": 2.79, "Hf15–H227": 2.09, "Hf18–O177": 2.38, "O118–H226": 0.98}, "broken_bonds_angstrom": {"Hf5–O156": 2.88, "Hf23–O177": 3.1}}], "r²SCAN": [{"eV_higher": 0.03, "net_spin_moment_mu_B": 0, "new_bonds_angstrom": {"Hf7–H227": 2.19, "Hf8–H227": 2.13, "Hf15–H227": 2.12, "Hf18–O177": 2.29, "O169–H226": 0.97}, "broken_bonds_angstrom": {"Hf23–O177": 3.12}}, {"eV_higher": 0.09, "net_spin_moment_mu_B": 0, "new_bonds_angstrom": {"Hf7–H227": 2.2, "Hf8–H227": 2.14, "Hf15–H227": 2.13, "Hf18–O177": 2.29, "O169–H226": 1.0}, "broken_bonds_angstrom": {"Hf23–O177": 3.12}}, {"eV_higher": 0.17, "net_spin_moment_mu_B": 0, "new_bonds_angstrom": {"Hf7–H227": 2.26, "Hf8–H227": 2.09, "Hf15–O216": 2.73, "Hf15–H227": 2.09, "Hf18–O177": 2.38, "O118–H226": 0.98}, "broken_bonds_angstrom": {"Hf5–O156": 2.83, "Hf23–O177": 3.08}}, {"eV_higher": 0.25, "net_spin_moment_mu_B": 0, "new_bonds_angstrom": {"Hf7–H227": 2.21, "Hf8–H227": 2.12, "Hf15–H227": 2.18, "O211–H226": 1.02}}, {"eV_higher": 0.46, "net_spin_moment_mu_B": 0, "new_bonds_angstrom": {"Hf7–H227": 2.22, "Hf8–H227": 2.16, "Hf15–H227": 2.22, "O211–H226": 0.98}}, {"eV_higher": 0.66, "net_spin_moment_mu_B": 0, "new_bonds_angstrom": {"Hf7–H227": 2.02, "Hf8–O42": 2.14, "Hf8–O213": 2.22, "Hf15–O216": 2.58, "Hf15–H227": 2.04, "Hf18–O177": 2.28, "Hf34–O180": 2.4, "O211–H226": 1.02}, "broken_bonds_angstrom": {"Hf8–O176": 3.58, "Hf23–O177": 3.09, "Hf35–O180": 2.83}}, {"eV_higher": 0.91, "net_spin_moment_mu_B": 0, "new_bonds_angstrom": {"Hf7–H227": 2.41, "Hf8–H227": 2.05, "Hf15–H227": 2.13, "Hf24–H226": 2.29, "O176–H226": 1.0}}, {"eV_higher": 2.1, "net_spin_moment_mu_B": 0, "new_bonds_angstrom": {"O203–H226": 0.97, "O224–H227": 0.99}, "broken_bonds_angstrom": {"Hf5–O156": 2.87}}, {"eV_higher": 2.23, "net_spin_moment_mu_B": 0, "new_bonds_angstrom": {"O203–H227": 0.97, "O216–H226": 1.01}}, {"eV_higher": 2.35, "net_spin_moment_mu_B": 0, "new_bonds_angstrom": {"Hf18–O177": 2.29, "O169–H226": 0.97, "O224–H227": 0.98}, "broken_bonds_angstrom": {"Hf23–O177": 3.16}}, {"eV_higher": 2.59, "net_spin_moment_mu_B": 0, "new_bonds_angstrom": {"O110–H226": 0.97, "O216–H227": 1.02}}, {"eV_higher": 2.88, "net_spin_moment_mu_B": 0, "new_bonds_angstrom": {"O211–H227": 0.98, "O224–H226": 0.98}}]}, "charge +1": {"r²SCAN": [{"eV_higher": 0.04, "net_spin_moment_mu_B": 1, "new_bonds_angstrom": {"Hf7–H227": 2.22, "Hf8–H227": 2.12, "Hf15–H227": 2.11, "Hf18–O177": 2.42, "O169–H226": 0.97}, "broken_bonds_angstrom": {"Hf23–O177": 3.09}}]}, "charge 0": {"r²SCAN": [{"eV_higher": 0.47, "net_spin_moment_mu_B": 0, "new_bonds_angstrom": {"Hf7–H226": 2.03, "Hf7–H227": 1.94, "Hf8–O42": 2.14, "Hf8–O213": 2.21, "Hf15–O216": 2.66, "Hf15–H226": 2.02, "Hf34–O180": 2.39, "Si146–H227": 1.71}, "broken_bonds_angstrom": {"Hf8–O176": 3.59, "Hf35–O180": 2.86}}, {"eV_higher": 0.8, "net_spin_moment_mu_B": 0, "new_bonds_angstrom": {"Hf7–H226": 2.07, "Hf7–H227": 2.09, "Hf8–H226": 2.03, "Hf15–H226": 2.18, "Hf15–H227": 1.92}}, {"eV_higher": 0.92, "net_spin_moment_mu_B": 0, "new_bonds_angstrom": {"Hf7–H226": 1.99, "Hf8–H226": 2.15, "Hf8–H227": 2.09, "Hf15–H226": 2.23, "Hf15–H227": 2.0}}, {"eV_higher": 2.89, "net_spin_moment_mu_B": 0, "new_bonds_angstrom": {"Hf7–H227": 2.21, "Hf8–H227": 2.11, "Hf15–H227": 2.15, "O169–H226": 0.98}}, {"eV_higher": 3.09, "net_spin_moment_mu_B": 0, "new_bonds_angstrom": {"Hf7–H227": 2.25, "Hf8–H227": 2.11, "Hf15–H227": 2.13, "O169–H226": 0.97}}, {"eV_higher": 3.33, "net_spin_moment_mu_B": 0, "new_bonds_angstrom": {"Hf7–H227": 1.98, "Hf8–H227": 2.36, "Hf15–H227": 1.93, "Hf18–O177": 2.3, "O176–H226": 0.98}, "broken_bonds_angstrom": {"Hf5–O156": 3.02, "Hf8–O176": 3.05, "Hf23–O177": 3.1}}]}}, "charges_tried_and_not_held_with_the_passivant": {"HSE06": {"−1": "an electron lay in the stack's own empty states, wholly or in part"}, "r²SCAN": {"−1": "an electron lay in the stack's own empty states, wholly or in part"}}, "run_times": ["r²SCAN relaxation in our DFT code (225 atoms): 92 s on 16 vCPUs (AMD EPYC).", "search of the defect's forms with the learned potential PET-MAD, 6 runs (224 to 226 atoms): 197 to 459 s each on 16 vCPUs (AMD EPYC, Intel Xeon).", "r²SCAN single point with a search for lower states in our DFT code (225 atoms): 206 s on 16 vCPUs (AMD EPYC).", "r²SCAN rough single points on the proposed forms in our DFT code, 13 runs (224 to 226 atoms): 101 to 239 s each on 16 vCPUs (AMD EPYC 9755, Intel Xeon 6975P-C).", "r²SCAN relaxation in our DFT code, 100 runs (224 to 226 atoms): 12 to 39 s each on one H100.", "relaxations with a learned potential, and not DFT, 21 runs (224 to 226 atoms): 6 to 22 s each on one shared H100.", "r²SCAN single point with a search for lower states in our DFT code, 14 runs (224 to 226 atoms): 15 to 24 s each on one H100.", "HSE06 relaxation in our DFT code (225 atoms): 489 s on 16 vCPUs (AMD EPYC).", "HSE06 single point with a search for lower states in our DFT code (225 atoms): 54 s on one H200.", "HSE06 relaxation in our DFT code, 18 runs (224 to 226 atoms): 18 to 66 s each on one H100.", "HSE06 single point with a search for lower states in our DFT code, 11 runs (224 to 226 atoms): 46 to 57 s each on one H100.", "HISS single point with a search for lower states in our DFT code, 8 runs (224 to 226 atoms): 63 to 77 s each on one H100.", "HISS single point with a search for lower states in our DFT code (225 atoms): 68 s on one H200.", "TASK single point with a search for lower states in our DFT code, 8 runs (224 to 226 atoms): 15 to 26 s each on one H100.", "TASK single point with a search for lower states in our DFT code (225 atoms): 221 s on 16 vCPUs (AMD EPYC).", "r²SCAN displacements of hydrogen in our DFT code (226 atoms): 1,639 s on 16 vCPUs (Intel Xeon Platinum 8375C)."]}